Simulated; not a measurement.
{"formula": "Sc6SnSb5", "space_group": "C2/m", "property": "Mössbauer parameters", "of": {"nucleus": "121Sb"}, "method": {"name": "r²SCAN+rVV10", "program": "dft", "known_error": "In our tests its isomer shifts missed 16 measured ones by 0.5 mm/s on average, and its quadrupole couplings missed 83 measured ones of various elements, three of them Sb's, by 10% in the median."}, "notes": ["The parameters are for atoms at rest. Velocities are for the γ ray of 37.13 keV. The coupling is eQVzz, for the ground level's tabulated quadrupole moment Q of −543 mb (Stone, IAEA, INDC(NDS)-0833, 2021). A site's number counts its element's sites in the structure's order.", "The isomer shift is against InSb, from the density at the nucleus by a straight line that is fitted to the measured shifts of 16 sites. In our tests that line put InSb itself at +0.47 mm/s, and not at zero. How well it ranks similar crystals hasn't been tested.", "Spin–orbit coupling is left out, which can move the gradients at and beside Sn and Sb. In our tests it moved some heavy elements' by next to nothing, and Bi's in Bi₂Se₃ by over half.", "Where the asymmetry is near 1, the signs and Vzz's axis say little."], "caution": "Some of these results are doubtful; see the notes after them.", "values": {"sites": {"Sb1": {"isomer_shift_mm_per_s": 1.2, "quadrupole_coupling_mm_per_s": -0.69, "Vzz_1e21_V_per_m2": 1.57, "asymmetry": 0.17, "Vzz_axis": "at 45° to its shortest bond (to Sc)"}, "Sb2": {"isomer_shift_mm_per_s": 1.19, "quadrupole_coupling_mm_per_s": 0.45, "Vzz_1e21_V_per_m2": -1.02, "asymmetry": 0.15, "Vzz_axis": "at 55° to its shortest bond (to Sc)"}, "Sb3": {"isomer_shift_mm_per_s": 1.2, "quadrupole_coupling_mm_per_s": 0.31, "Vzz_1e21_V_per_m2": 0.7, "asymmetry": 1.0}}, "mean_isomer_shift_mm_per_s": 1.2}, "structure": {"cell": {"a": 7.172, "b": 12.438, "c": 7.183, "beta": 109.45}, "sites": [["Sc", "4i", 0.25, 0, 0.75], ["Sc", "8j", 0.25, 0.3333, 0.7502], ["Sn", "2a", 0, 0, 0], ["Sb", "2d", 0, 0.5, 0.5], ["Sb", "4g", 0, 0.3334, 0], ["Sb", "4h", 0, 0.1668, 0.5]], "relaxed_in": "r²SCAN+rVV10", "starting_structure": "a calculated one from the Alexandria database"}, "ground_state": {"method": "r²SCAN+rVV10", "program": "dft", "energy_above_hull_meV_per_atom": 47, "magnetic_order": "none"}, "notes_on_the_results": {"notes": ["At Sb2, a coarser mesh of k-points changes the quadrupole coupling by 0.03 mm/s.", "At Sb3, a coarser mesh of k-points changes the quadrupole coupling by 0.03 mm/s.", "At Sb3 the asymmetry is so near 1 that the quadrupole coupling and Vzz have no sign.", "By Löwdin's projections, Sb1's valence shell holds 1.61 s and 4.06 p electrons, of which the p orbital along the axis of Vzz holds 1.34 electrons, and the two across it 1.36 each on average; Sb2's valence shell holds 1.61 s and 4.05 p electrons, of which the p orbital along the axis of Vzz holds 1.36 electrons, and the two across it 1.35 each on average; Sb3's valence shell holds 1.61 s and 4.06 p electrons, of which the p orbital along the axis of Vzz holds 1.36 electrons, and the two across it 1.35 each on average. These counts move charge from anions to cations, so they compare only between sites with like neighbours, and to about 0.03 electron. In our tests an imbalance of under 0.2 electron followed the gradient poorly. In a few test crystals an s electron was worth about −19 mm/s of shift, and a p electron +1."]}, "run_times": {"this_property": ["r²SCAN+rVV10 single point with electric field gradients, 2 runs (12 atoms): 16 s (288 k-points) and 22 s (600 k-points) on 16 vCPUs (AMD EPYC).", "r²SCAN+rVV10 single point (12 atoms, 288 k-points): 23 s on 16 vCPUs (AMD EPYC).", "Together these used 16 vCPU-minutes."]}}